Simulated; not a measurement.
{"formula": "CaRu2CP", "space_group": "Cmcm", "property": "orbital make-up of the electronic states", "method": {"name": "r²SCAN, with Löwdin's projections of the states", "program": "our DFT code", "known_error": "In our tests on 61 crystals, our DFT code and VASP agreed within 0.05 eV on a centre and 1 point on a share nine times in ten, but another choice of orbitals often changes a share by 10 to 60% of itself, and typically moves a centre by 0.1 eV, or by 0.3 for an early metal's d and 0.7 for a metal's p."}, "notes": ["Our DFT code projects the states on free atoms' orbitals, made orthogonal by Löwdin's method, and our own script averages over energy, so counts and shares are approximate.", "A shell's centre is the mean energy of the middle 80% of its filled states, over all its element's atoms, and its marks are the means around their 10% and 90% points. Its count includes its share of the bonds, so a formally empty shell has one too.", "Energies are from the Fermi level, and states are counted down to −12 eV, or −17 for C 2p and P 3p. A shell may have gaps between its marks, so its centre is a mean and needn't be a level. Weight in a distant band can pull a mark far out, and the centre too.", "Densities of states are of both spins, and are converged to about 5%, except beside narrow peaks and in dips. Those at the Fermi level are averaged over about 0.1 eV, so beside a steep edge they take in its tail.", "The rest of the states lies in shells that aren't named, such as most elements' outer s, or in no orbital, as between the atoms. Most metals' empty p shells aren't projected on, so their neighbours' counts and shares take in part of that weight.", "The empty d shell of Ca is projected on for the shares, and not for the counts.", "The d shell of Ca is wide enough to take in part of the neighbours' states, so its weight at the Fermi level can be too high."], "structure": {"cell": {"a": 3.81, "b": 10.883, "c": 7.071}, "sites": [["Ca", "4c", 0, 0.457, 0.25], ["Ru", "8f", 0, 0.1656, 0.0532], ["C", "4a", 0, 0, 0], ["P", "4c", 0, 0.7315, 0.25]], "relaxed_in": "r²SCAN", "starting_structure": "a calculated one, made by putting other elements into a structure from the Materials Project or the Crystallography Open Database and relaxing it with the learned potential PET-OMat"}, "values": {"filled_shells": {"Ru 4d": {"electrons_per_atom": 7.4, "centre_eV": -3.16, "lower_mark_eV": -6.3, "upper_mark_eV": -0.7}, "C 2p": {"electrons_per_atom": 3.2, "centre_eV": -4.24, "lower_mark_eV": -5.7, "upper_mark_eV": -1.8}, "P 3p": {"electrons_per_atom": 3.7, "centre_eV": -4.8, "lower_mark_eV": -6.3, "upper_mark_eV": -1.6}}, "states_at_the_fermi_level_per_eV_per_atom": 0.41, "mean_states_per_eV_per_atom_in_ranges_from_the_fermi_level": {"−1.5 to 0 eV": 0.62, "−0.3 to 0 eV": 0.4, "0 to 0.3 eV": 0.45, "0 to 1.5 eV": 0.32}, "shares_at_the_fermi_level_percent": {"Ru 4d": 66, "Ca 3d": 10, "P 3p": 8, "C 2p": 7, "the rest": 9}, "states_at_the_fermi_level_per_eV_per_atom_of_its_element": {"Ca 3d": 0.21, "Ru 4d": 0.67, "C 2p": 0.13, "P 3p": 0.16}}, "ground_state": {"method": "r²SCAN", "program": "our DFT code", "energy_above_hull_meV_per_atom": 28, "magnetic_order": "none"}, "notes_on_the_results": {"notes": ["Within 1.5 eV of the Fermi level the density of states, per eV and atom and averaged over about 0.1 eV, is highest (0.84) at −0.55 eV. Within 1.5 eV of the Fermi level it is lowest (0.24) at +0.90 eV."]}, "run_times": {"this_property": ["Our DFT code, r²SCAN single point with density of states, 2 runs (10 atoms, 500 k-points, 3,240-point k-mesh for the density of states): 25 to 29 s each on 16 vCPUs (AMD EPYC).", "Of these, the runs added for the analysis of the shells (methods run: r²SCAN) used 6.7 vCPU-minutes.", "Of these, the runs added for the analysis of the Fermi level (methods run: r²SCAN) used 7.7 vCPU-minutes.", "A calculation may also rest on runs that weren't added for it."]}}